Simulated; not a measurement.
{"formula": "CrFe2Ir9", "space_group": "P4/mmm", "property": "relaxed structure and formation energy", "method": {"name": "r²SCAN", "program": "dft", "known_error": "On magnetic metals in our tests, it missed measured formation enthalpies by 0.08 eV per atom and volumes by 2% on average. Its competing phases and elements may have used any of our builds. Put on one zero, their energies agreed within 0.13 meV per atom in nine of ten, but about one magnetic run in fifty ended in another state."}, "notes": ["A learned potential took the relaxation's first steps, and DFT finished it. No distortion of lower symmetry was looked for, except any that an order of spins or orbitals brings, so the crystal may be unstable against one.", "The values with spin–orbit coupling rest on a further run, with no atom moved and the spins started along c. All the others leave it out.", "The hull is built from a list of measured and predicted phases of these elements, in the same method. Most of those were relaxed by a learned potential and then loosely by DFT, which in a few left the potential's cell as it was.", "In our tests the cohesive energies of 22 transition metals missed by 0.4 eV per atom on average, and a compound carries its elements' errors in proportion.", "The states at the Fermi level are averaged over about 0.1 eV.", "A label such as Ir1 counts that element's sites, in the structure's order.", "The formation energy is relative to antiferromagnetic bcc Cr, ferromagnetic bcc Fe and fcc Ir.", "Our list of phases has no other structure of this formula, so none was compared.", "r²SCAN puts the magnetic metals Cr, Fe and Co too low in energy beside many of their compounds, so one that has been made can seem unstable, most of all where that element is among its competing phases. In our tests, the formation energies of CoSb, Co₂P, Zr₂Co, HfCo₂, FeGe, FeSi and Cr₃Si lay about 0.1 to 0.2 eV per atom above measured ones, but those of Pt's alloys with Cr or Fe (CrPt₃, FePt, FePt₃ and Fe₃Pt) lay about as far below.", "r²SCAN can give a metal moments that are too large, or that the real one lacks, and can choose the wrong order."], "structure": {"cell": {"a": 3.81, "c": 11.398}, "sites": [["Cr", "1a", 0, 0, 0], ["Fe", "2g", 0, 0, 0.3372], ["Ir", "1c", 0.5, 0.5, 0], ["Ir", "2e", 0, 0.5, 0.5], ["Ir", "2h", 0.5, 0.5, 0.3323], ["Ir", "4i", 0, 0.5, 0.1649]], "relaxed_in": "r²SCAN", "before_relaxation": {"source": "a calculated one from the Alexandria database", "space_group": "P4/mmm", "cell": {"a": 3.823, "c": 11.482}, "sites": [["Cr", "1a", 0, 0, 0], ["Fe", "2g", 0, 0, 0.3333], ["Ir", "1c", 0.5, 0.5, 0], ["Ir", "2e", 0, 0.5, 0.5], ["Ir", "2h", 0.5, 0.5, 0.3324], ["Ir", "4i", 0, 0.5, 0.1645]]}}, "values": {"formation_energy_eV_per_atom": -0.136, "energy_above_hull_meV_per_atom": 24, "cohesive_energy_eV_per_atom": 6.55, "band_gap_eV": 0.0, "states_at_fermi_level_per_eV_per_atom": 0.85, "unenhanced_sommerfeld_coefficient_mJ_per_K2_per_mol_of_atoms": 2.01, "density_g_per_cm3": 19.0, "volume_Å3_per_atom": 13.79, "magnetic_order": "antiferromagnetic", "kind_of_order_is_decided_in_this_method": true, "net_moment_μB_per_formula_unit": 0.0, "formation_energy_with_spin_orbit_eV_per_atom": -0.14, "band_gap_with_spin_orbit_eV": 0.0, "states_at_fermi_level_with_spin_orbit_per_eV_per_atom": 0.81, "dimensions_of_bonding": 3, "is_polar": false, "nearest_neighbours_Å": {"Fe–Ir": 2.66, "Cr–Ir": 2.68, "Ir–Ir": 2.68}, "neighbours": {"Cr": "12 Ir (8 at 2.68 and 4 at 2.69 Å) [cuboctahedron]", "Fe": "12 Ir (4 at 2.66, 4 at 2.69 and 4 at 2.74 Å) [cuboctahedron]", "Ir1": "8 Ir at 2.68 Å and 4 Cr at 2.69 Å [cuboctahedron]", "Ir2": "4 Fe at 2.66 Å and 8 Ir (4 at 2.69 and 4 at 2.70 Å) [cuboctahedron]", "Ir3": "4 Fe at 2.69 Å and 8 Ir at 2.70 Å [cuboctahedron]", "Ir4": "2 Cr at 2.68 Å, 8 Ir (2 at 2.68, 4 at 2.69 and 2 at 2.70 Å) and 2 Fe at 2.74 Å [cuboctahedron]"}, "shortest_distances_of_other_pairs_Å": {"Fe–Fe": 3.71, "Cr–Cr": 3.81, "Cr–Fe": 3.84}, "lowest_mixture_of_other_formulas": [{"formula": "CrIr7", "space_group": "Fm-3m", "share_of_atoms": 0.667, "formation_energy_eV_per_atom": -0.14, "structure_is_from": "Alexandria"}, {"formula": "FeIr", "space_group": "Pm-3m", "share_of_atoms": 0.333, "formation_energy_eV_per_atom": -0.2, "structure_is_by_analogy": true}], "energy_above_that_mixture_meV_per_atom": 24}, "run_times": {"relaxation_and_ground_state": ["The learned potential PET-OMat, first guess at the structure, which DFT may not use (12 atoms): 9 s on 4 vCPUs (AMD EPYC).", "r²SCAN single point, 7 runs (12 atoms): from 7 s (256 k-points, light settings) to 32 s (256 k-points, spin-polarised, light settings) on 4 vCPUs (AMD EPYC), summing to 1.9 min.", "r²SCAN single point, 15 runs (spin-polarised): from 13 s (24 atoms, 128 k-points, light settings) to 43 s (24 atoms, 324 k-points) on 16 vCPUs (AMD EPYC), summing to 5.2 min.", "r²SCAN relaxation, 3 runs (spin-polarised, 5 steps): from 19 s (12 atoms, 256 k-points) to 34 s (24 atoms, 128 k-points) on 16 vCPUs (AMD EPYC), summing to 77 s.", "r²SCAN single point (12 atoms, 256 k-points, spin-polarised, light settings): 61 s on 4 vCPUs (AMD EPYC).", "r²SCAN single point with band energies (24 atoms, 324 k-points, bands at 77 k-points, spin-polarised): 73 s on 16 vCPUs (AMD EPYC).", "r²SCAN single point with density of states (24 atoms, 98 k-points, 784-point k-mesh for the density of states, spin-polarised): 38 s on 16 vCPUs (AMD EPYC).", "r²SCAN+SOC single point with density of states (24 atoms, 98 k-points, 784-point k-mesh for the density of states): 2.6 min on 16 vCPUs (AMD EPYC).", "Together these used 3.1 vCPU-hours."]}}